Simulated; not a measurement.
{"formula": "Ni5Pt3", "space_group": "P4/mmm", "property": "magnetic ground state among collinear orders", "method": {"name": "r²SCAN", "program": "dft", "known_error": "On metals of V to Ni other than oxides and halides in our tests, it told rightly whether a magnet has a net moment or is an antiferromagnet in 82 of 96, made strong magnets' net moments 14% too large on average, and gave moments to 13 of 22 that have no magnetic order. Its competing phases and elements may have used one too. Put on one zero, their energies agreed within 0.13 meV per atom in nine of ten, but about one magnetic run in fifty ended in another state."}, "notes": ["The moments are spins alone, and a site's is that within a sphere whose radius is about 0.4 of its atom's shortest bond.", "A label such as Ni1 counts that element's sites, in the structure's order.", "The values with spin–orbit coupling rest on a further run, with no atom moved and the spins started along c. All the others leave it out.", "Moments that are too large can reverse the polarisation's sign, as they do in iron.", "In our tests r²SCAN made most magnetic metals' net moments too large, a few by over half. A weak moment can be several times too large, and even a large one may not be real."], "caution": "Some of these results are doubtful; see the notes after them.", "structure": {"cell": {"a": 2.68, "c": 13.931}, "sites": [["Ni", "1a", 0, 0, 0], ["Ni", "2g", 0, 0, 0.2601], ["Ni", "2h", 0.5, 0.5, 0.37], ["Pt", "1b", 0, 0, 0.5], ["Pt", "2h", 0.5, 0.5, 0.1299]], "relaxed_in": "r²SCAN", "starting_structure": "a calculated one from the Alexandria database"}, "values": {"magnetic_order": "ferromagnetic", "kind_of_order_is_decided_in_this_method": true, "net_moment_μB_per_formula_unit": 4.97, "magnetisation_T": 0.58, "site_moments_μB": {"Ni1": 0.95, "Ni2": 0.87, "Ni3": 0.87, "Pt1": 0.27, "Pt2": 0.33}, "spin_polarisation_at_fermi_level_percent": -66, "with_spin_orbit": {"sizes_of_spin_moments_μB": {"Ni": 0.85, "Pt": 0.29}, "net_spin_moment_μB_per_formula_unit": 4.76}, "without_it_on_the_same_k_points": {"sizes_of_spin_moments_μB": {"Ni": 0.87, "Pt": 0.3}, "net_spin_moment_μB_per_formula_unit": 4.86}, "list_of_orders": [{"order": "parallel spins", "energy_meV_per_magnetic_atom": 0}, {"order": "spins opposed in none of the Ni2–Ni3 pairs at 2.43 Å, none of the Ni1–Ni1 pairs at 2.68 Å, none of the Ni1–Ni2 pairs at 3.63 Å and all of the Ni3–Ni3 pairs at 3.64 Å", "energy_meV_per_magnetic_atom": 5.8}, {"order": "spins opposed in none of the Ni2–Ni3 pairs at 2.43 Å, none of the Ni1–Ni1 pairs at 2.68 Å, all of the Ni1–Ni2 pairs at 3.63 Å and none of the Ni3–Ni3 pairs at 3.64 Å", "energy_meV_per_magnetic_atom": 11.8}, {"order": "spins opposed in all of the Ni2–Ni3 pairs at 2.43 Å, none of the Ni1–Ni1 pairs at 2.68 Å, none of the Ni1–Ni2 pairs at 3.63 Å and none of the Ni3–Ni3 pairs at 3.64 Å (0.5 to 1.0 μB on Ni)", "energy_meV_per_magnetic_atom": 91}]}, "ground_state": {"method": "r²SCAN", "program": "dft", "energy_above_hull_meV_per_atom": 37}, "notes_on_the_results": {"notes": ["By their coarse meshes of k-points, the list's energies can be several meV off.", "The polarisation is averaged over about 0.1 eV, and is negative since it favours the minority spin.", "Another structure of this formula, one from Alexandria in space group Cmmm, lies 23 meV per atom below the crystal.", "This is the lowest state found from 28 collinear starts. The list's distances and energies, per Ni, are from rougher runs with fewer k-points, on the structure relaxed from parallel spins. With the two compared states relaxed and with the full k-points, the best other state lies 4.7 meV per Ni higher. The list leaves out further states, from +13.1 up."]}}